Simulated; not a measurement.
{"step": "HCHO* → HCO* + H*", "face": "CoSi(100)", "about": "Part of a network of reactions for the thermal atomic layer deposition of CoSi on itself. The slab was cut from the crystal at rev-vdW-DF2's lattice (a = 4.419 Å), and is 7.5 Å thick, with its lowest 50% of atoms held and Co and Si outermost. In rev-vdW-DF2 it had the lowest surface energy, by only 1 to 3%, of 29 endings of 6 low-index faces that aren't polar, each in its smallest cell, at chemical potentials midway between those of the film's equilibria with its two neighbouring solids. In rev-vdW-DF2's tests of this slab with Cl, CO and an adatom, a finer k-mesh than the energies' moved an energy of adsorption by up to 0.008 eV (0.5%), a wider cell (where the site was the same) by 0.005 eV (0.3%), and more held layers by 0.01 eV (0.7%), where the percentages are of those energies' mean size. The clean slab has no moment in rev-vdW-DF2, but r²SCAN+rVV10 has a magnetic state that is 20 meV an atom lower, which isn't used.", "method": "Plane-wave PAW DFT in our DFT code. rev-vdW-DF2 made the structures and vibrations, from starts that learned potentials proposed, and r²SCAN+rVV10, optB88-vdW and RPBE are single points on those structures. optB88-vdW is close kin to rev-vdW-DF2, so their agreement shows little, and RPBE has no dispersion, so it binds large fragments too weakly. A star marks what is adsorbed. Each fragment is alone in its cell on a clean face, where a film that grows is crowded and rough. Energies are electronic, with no zero-point energy unless they say so. The slab is Co48Si48, with its lowest 48 atoms held, in a cell of 1.17 nm² by 22.5 Å, with a dipole correction. Its k-mesh is 2×2 shifted for structures and 3×3 for energies, which are extrapolated from a Gaussian smearing of 0.2 eV. Each energy had a search for lower electronic states. rev-vdW-DF2's also tested for a magnet, and the other methods have spin only where it found one. Wavenumbers are with the slab held still, so by the reduced mass the stretch of a bond to one of its atoms is too low, by up to about half where that atom is much the lighter. Reactants and products are each at their lowest found, and apart, from runs that aren't among those timed here. Free molecules and solids were relaxed in rev-vdW-DF2 too, in cells and meshes of their own, and each method has one cutoff for them and the slab. Atoms count as bonded within 1.22 times the sum of their covalent radii plus 0.1 Å, and hollows of different stacking aren't told apart.", "search": "The learned potential PET-MAD began 18 scans and 40 guesses with the bonds half made, and refined the lowest, which it also tried at 24 other places. Another learned potential climbed from 32 copies of the lowest tops. DFT tried 2 of the lowest paths, and a lower one may exist. Moves between sites and conformers are taken to be faster than the step. One calculator jumped between all these structures, which is the likely cause of any warning on its trajectory's energy.", "known_errors": ["Against 15 barriers of small molecules on Ru, Rh, Ir and NiAl, derived from measurements (three are those of functionals that match molecular beams, one of them RPBE), the mean absolute error was 0.41 eV (46% of the mean size) in rev-vdW-DF2, 0.50 (55%) in r²SCAN+rVV10, 0.35 (39%) in optB88-vdW and 0.16 (18%) in RPBE. On average rev-vdW-DF2 put the 7 from the gas 0.56 eV (77%) too low, the 5 splittings on the surface 0.29 eV (31%) too low and the 3 recombinations 0.28 eV (22%) too high. In rev-vdW-DF2, 29 differences between them of over 0.2 eV (0.87 on average) were 58% off, and 86% had the right sign. So rev-vdW-DF2 missed our pass mark (0.2 eV and 25%, with differences under 50% off and 85% right in sign). RPBE met it. Trends between faces are barely tested. No measured case had a halogen, a precursor or a large ligand, or was on Mo or a silicide.", "A random 162 steps were searched again on PET-MAD alone, about three times as hard and from another seed. In rev-vdW-DF2 its top was over 0.1 eV lower (about 14% of a typical barrier) in 24, and that much higher in 11. Only 10 of the lower ones were converged saddles that lead to the products, and those were at most 0.5 eV lower.", "As a test of the program alone, VASP made r²SCAN+rVV10 single points on the same structures for 1099 steps of smaller fragments without spin. Its barriers differed from our DFT code's by a mean 0.004 eV (0.6% of their mean size), and by at most 0.03."], "outcome": "The top is a saddle that was converged on DFT's forces, with a negative curvature along its mode. DFT relaxations from its two sides gave the structures before and after it. Those could stop at 0.05 eV/Å, so either may be a shelf and no true minimum.", "top_above_the_reactants_eV": {"rev-vdW-DF2": 0.41, "r²SCAN+rVV10": 0.38, "optB88-vdW": 0.46, "RPBE": 0.45, "range": "0.08 eV, 19% of their mean size (0.08 eV without RPBE)"}, "top_above_the_free_molecule_eV": {"rev-vdW-DF2": -1.06, "r²SCAN+rVV10": -1.32, "optB88-vdW": -0.99, "RPBE": -0.36, "range": "0.96 eV, 103% of their mean size (0.33 eV without RPBE)", "signs": "agree"}, "reaction_energy_eV": {"rev-vdW-DF2": 0.14, "r²SCAN+rVV10": 0.15, "optB88-vdW": 0.15, "RPBE": 0.11, "range": "0.04 eV, 29% of their mean size (0.01 eV without RPBE)", "signs": "agree"}, "rates": {"about": "By transition-state theory, at kT/h over the highest in free energy of the top and the two sides, with no tunnelling, diffusion or count of equivalent paths. Where two fragments meet, a constant is per site, and is to be multiplied by both coverages. The adsorbate's atoms vibrate harmonically on a rigid slab, with imaginary modes and those under 50 cm⁻¹ raised to that, which understates the entropy of what is loosely bound.", "°C": [200, 300, 400], "forward": {"rev-vdW-DF2_zero_point_change_to_the_top_eV": -0.1, "rev-vdW-DF2_prefactor_over_the_top_at_300_°C_per_s": "6.5e+12", "log10_rate_constant_per_s": {"rev-vdW-DF2": [9.5, 10.1, 10.6], "r²SCAN+rVV10": [9.8, 10.4, 10.8], "optB88-vdW": [9.0, 9.7, 10.2], "RPBE": [9.1, 9.8, 10.3], "range": [0.8, 0.7, 0.6], "range_without_RPBE": [0.8, 0.7, 0.6]}}, "backward": {"rev-vdW-DF2_zero_point_change_to_the_top_eV": -0.01, "rev-vdW-DF2_prefactor_over_the_top_at_300_°C_per_s": "8.9e+12", "log10_rate_constant_per_s": {"rev-vdW-DF2": [10.1, 10.6, 11.0], "r²SCAN+rVV10": [10.5, 11.0, 11.3], "optB88-vdW": [9.8, 10.4, 10.8], "RPBE": [9.3, 10.0, 10.5], "range": [1.2, 1.0, 0.8], "range_without_RPBE": [0.7, 0.6, 0.5]}}, "from_the_gas": {"about": "Of an ideal gas that is trapped at every collision, and then either leaves or takes this step, on 15 sites a nm².", "collisions_per_site_and_s_at_10_Pa": [15000.0, 13000.0, 12000.0], "log10_chance_per_collision": {"rev-vdW-DF2": [0.0, 0.0, 0.0], "r²SCAN+rVV10": [0.0, 0.0, 0.0], "optB88-vdW": [0.0, 0.0, 0.0], "RPBE": [-0.3, -0.8, -1.2], "range": [0.3, 0.8, 1.2], "range_without_RPBE": [0.0, 0.0, 0.0]}}}, "in_rev-vdW-DF2": {"apart": {"HCHO*": "C to 1 Co; O to 1 Si", "HCO*": "C to 1 Co and 1 Si; O to 1 Si", "H*": "H to 1 Co and 1 Si"}, "along_the_path": {"before": {"eV_against_the_top_on_the_structures_mesh": -0.41, "parting_C1–H2_Å": 1.13, "bonded": "C to 1 Co; O to 1 Si"}, "top": {"eV_against_the_top_on_the_structures_mesh": 0.0, "parting_C1–H2_Å": 1.8, "bonded": "C to 1 Co and 1 Si; H to 1 Co; O to 1 Si"}, "after": {"eV_against_the_top_on_the_structures_mesh": -0.01, "parting_C1–H2_Å": 2.05, "bonded": "C to 1 Co and 1 Si; H to 1 Co; O to 1 Si"}}, "at_the_top": {"bonds_to_the_slab_Å": {"C1–Co(s)": [1.83], "C1–Si(s)": [2.42], "H2–Co(s)": [1.51], "O4–Si(s)": [1.8]}, "own_bonds_Å": {"C1–H3": 1.1, "C1–O4": 1.31}, "bader_charge_e": -0.81, "bader_charges_e": {"C1": 0.5, "H2": -0.1, "H3": 0.06, "O4": -1.28}, "work_function_eV": {"clean": 4.79, "with_it": 4.68}, "d_band_centre_of_the_bonded_atoms_when_clean_eV": -1.05, "largest_move_of_a_slab_atom_Å": 0.21, "wavenumbers_cm-1": "376i 134 282 298 432 452 644 879 1229 1291 1884 2945", "structure_Å": "C1 0.00 0.00 1.64; H2 0.69 1.64 1.39; H3 -0.59 0.22 2.54; O4 0.67 -1.12 1.74; Si(s) 1.30 -1.30 0.06; Co(s) 0.15 1.02 0.12"}}, "notes": ["No barrier was sought between the gas and its adsorbed state."], "run_times": ["a search for a fragment's poses with the learned potential PET-MAD (100 atoms): 304 s on 16 vCPUs (AMD EPYC).", "a search for a step's saddles with the learned potential PET-MAD (100 atoms): 1,467 s on 16 vCPUs (AMD EPYC).", "rev-vdW-DF2 search for a saddle and its ends in our DFT code, with the learned potential PET-MAD choosing the steps (100 atoms): 758 s on 16 vCPUs (AMD EPYC).", "rev-vdW-DF2 relaxation of a slab in our DFT code (96 atoms): 26 s on 16 vCPUs (AMD EPYC).", "rev-vdW-DF2 single point on a slab in our DFT code, with a search for lower electronic states, 3 runs (96 to 100 atoms): 20 to 628 s each on 16 vCPUs (AMD EPYC).", "r²SCAN+rVV10 single point on a slab in our DFT code, with a search for lower electronic states, 2 runs (96 to 100 atoms): 140 to 232 s each on 16 vCPUs (AMD EPYC).", "optB88-vdW single point on a slab in our DFT code, with a search for lower electronic states, 2 runs (96 to 100 atoms): 38 to 67 s each on 16 vCPUs (AMD EPYC).", "RPBE single point on a slab in our DFT code, with a search for lower electronic states, 2 runs (96 to 100 atoms): 33 to 50 s each on 16 vCPUs (AMD EPYC).", "searches for saddles and their ends with a learned potential, and not DFT (100 atoms): 14 s on one shared H100.", "rev-vdW-DF2 force constants of an adsorbate by finite differences in our DFT code (100 atoms): 501 s on 16 vCPUs (AMD EPYC)."]}